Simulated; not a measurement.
{"formula": "BaSrMgTeO6", "space_group": "F-43m", "property": "spin–orbit splittings at the band edges", "method": {"name": "r²SCAN with spin–orbit coupling", "program": "dft", "known_error": "In our tests on 11 semiconductors with no atom heavier than tellurium, r²SCAN's split-off energies were typically 5% under the measured ones (in Carrier and Wei, arXiv:cond-mat/0403409), while its gaps are usually too narrow, and its spin splittings have had only one test against measurement (Sakano et al., arXiv:1205.3005)."}, "notes": ["The bands, and so the gap, were made self-consistent with spin–orbit coupling, with no atom moved.", "The remaining notes are on the crystal's structure and ground state.", "The gap in r²SCAN is typically 20 to 30% too narrow, by our tests."], "values": {"r²SCAN_gap_without_the_coupling_eV": 3.14, "r²SCAN_gap_with_the_coupling_eV": 3.14, "valence_top_at": "Γ", "conduction_bottom_at": "Γ", "valence_split_off_energy_eV": 0.018, "valence_spin_splitting_meV": 0, "conduction_spin_splitting_meV": 0, "conduction_spin_splitting_coefficient_α_eV_Å": "under 0.05"}, "structure": {"cell": {"a": 8.035}, "sites": [["Ba", "4a", 0, 0, 0], ["Sr", "4b", 0.5, 0.5, 0.5], ["Mg", "4c", 0.25, 0.25, 0.25], ["Te", "4d", 0.75, 0.75, 0.75], ["O", "24g", 0.5102, 0.25, 0.25]], "relaxed_in": "r²SCAN", "starting_structure": "a calculated one from the Materials Project"}, "ground_state": {"method": "r²SCAN", "program": "dft", "energy_above_hull_meV_per_atom": 11, "magnetic_order": "none"}, "notes_on_the_results": {"notes": ["Without the coupling, the valence edge at Γ is a threefold level. With it, the edge there is fourfold, counting spins, and a twofold level lies 18 meV lower, which is the split-off energy.", "Without the coupling, the conduction edge isn't a threefold level that lies clear of the other bands, so it gets no split-off energy.", "Spins at the valence edge: the band's two branches lie within 1 meV of each other. At Γ the level is fourfold, or nearly, so no one linear coefficient describes it.", "Spins at the conduction edge: the band's two branches lie within 1 meV of each other. Near Γ they have no splitting that is linear in k, or one with a coefficient under 0.05 eV Å."]}, "run_times": {"this_property": ["r²SCAN+SOC single point with band energies (10 atoms, 4×4×4 k-mesh, with a search for the band edges over many further k-points): 14 s on 16 vCPUs (AMD EPYC)."]}}